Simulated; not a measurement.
{"formula": "La6RuRh2Pd", "space_group": "R3", "property": "Mössbauer parameters", "of": {"nucleus": "99Ru"}, "method": {"name": "r²SCAN", "program": "dft", "known_error": "In our tests its isomer shifts missed 11 measured ones by 0.06 mm/s on average, of a range of 1.9."}, "notes": ["The parameters are for atoms at rest. Velocities are for the γ ray of 89.4 keV. The coupling is eQVzz, for the excited level's tabulated quadrupole moment Q of +231 mb (Stone, IAEA, INDC(NDS)-0833, 2021).", "The isomer shift is against Ru metal, from the density at the nucleus by a straight line that is fitted to the measured shifts of 11 sites. Four of those are complex ions, which we calculated in salts of our own choice. We haven't compared this nucleus's calculated couplings with measured ones."], "structure": {"cell": {"a": 7.194, "c": 19.91}, "sites": [["La", "9b", 0.0024, 0.3465, 0], ["La", "9b", -0.0002, 0.6575, 0.8285], ["Ru", "3a", 0, 0, 0.4186], ["Rh", "3a", 0, 0, 0.0745], ["Rh", "3a", 0, 0, 0.5789], ["Pd", "3a", 0, 0, 0.9182]], "relaxed_in": "r²SCAN", "starting_structure": "a calculated one from the Alexandria database"}, "values": {"sites": {"Ru": {"isomer_shift_mm_per_s": 0.29, "quadrupole_coupling_mm_per_s": -0.39, "Vzz_1e21_V_per_m2": -5.02, "asymmetry": 0, "Vzz_axis": "along c"}}}, "ground_state": {"method": "r²SCAN", "program": "dft", "energy_above_hull_meV_per_atom": 43, "magnetic_order": "none"}, "notes_on_the_results": {"notes": ["By Löwdin's projections, Ru's d orbitals hold 7.57 electrons, and dxy + dx²−y² − (dxz + dyz)/2 − dz² is +0.03, with z along the axis of Vzz. These counts move charge from anions to cations, so they compare only between sites with like neighbours, and to about 0.03 electron. A positive imbalance makes Vzz more positive, but uneven p orbitals, which aren't counted, often outweigh it."]}, "run_times": {"this_property": ["r²SCAN single point with electric field gradients, 2 runs (10 atoms): 41 s (9×9×9 k-mesh) and 66 s (12×12×12 k-mesh) on 16 vCPUs (AMD EPYC).", "r²SCAN single point (10 atoms, 7×7×7 k-mesh): 24 s on 16 vCPUs (AMD EPYC).", "Together these used 35 vCPU-minutes."]}}